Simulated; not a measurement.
{"formula": "Ag2InGaSe4", "space_group": "I-4", "property": "point defect", "of": {"defect": "Si on Ga's site"}, "method": {"name": "r²SCAN+rVV10 supercell at one k-point, searched from several starting structures in PBEsol, corrected for its size, and set against HSE06's band edges", "program": "VASP 6.6.1, with our DFT code for the band edges and the permittivity, and pydefect 0.10.1 for the correction"}, "notes": ["Charges from +1 to −1 were calculated, in a supercell of 48 atoms whose images lie 11.1 Å apart. There, at one mean-value k-point, away from Γ, VASP relaxed nine defect structures with PBEsol, and then, with r²SCAN+rVV10, the best at each charge that the defect held. A relaxation stops, often at its first step in the second functional, once it is predicted to gain under 4 meV more in the first or 8 meV in the second, and that gain is counted. One that runs out of steps may have up to 50 meV left. The size correction (after Kumagai and Oba) uses a static permittivity of 10.7 to 11.0 by axis.", "Only the nearest neighbours are listed, so longer bonds may be left out.", "The remaining notes are on the crystal's structure and ground state.", "r²SCAN+rVV10 puts Cu's and Ag's filled d levels too high, so such a compound's gap is typically 0.6 to 1.1 eV too narrow, and can close."], "caution": "Some of these results are doubtful; see the notes after them.", "values": {"host_band_gap_eV": 1.18, "stable_charges": [1, 0], "transition_levels": [{"charges": "+1/0", "above_valence_band_eV": 1.17, "below_conduction_band_eV": 0.01, "kind": "shallow donor"}], "formation_energy_with_fermi_level_at_valence_band_top_eV": {"+1": -0.18, "0": 0.99}, "formation_energy_with_fermi_level_in_mid_gap_eV": 0.41, "growth_for_these_energies": {"favours_the_defect": "most", "chemical_potentials_from_elements_at_0_K_eV": {"Si": -0.86, "Ga": -1.2}, "in_equilibrium_with": ["elemental Ag", "solid AgGaSe₂ from the Materials Project", "solid AgInSe₂ from the Materials Project", "solid Ag₂In₂SiSe₆ from the Materials Project"]}}, "structure": {"cell": {"a": 6.048, "c": 11.377}, "sites": [["Ag", "2a", 0, 0, 0], ["Ag", "2c", 0, 0.5, 0.25], ["In", "2b", 0, 0, 0.5], ["Ga", "2d", 0, 0.5, 0.75], ["Se", "8g", 0.2316, 0.2643, 0.6312]], "relaxed_in": "r²SCAN+rVV10", "starting_structure": "a calculated one from the Materials Project"}, "ground_state": {"method": "r²SCAN+rVV10", "program": "our DFT code", "energy_above_hull_meV_per_atom": 1, "magnetic_order": "none"}, "notes_on_the_results": {"notes": ["Aligned by the mean electrostatic potential, HSE06's valence-band top lies 0.35 eV below r²SCAN+rVV10's, and its conduction-band bottom 0.25 eV above r²SCAN+rVV10's, whose gap is 0.58 eV with the supercell's settings. Unless it is said below, a deep level stays put while those edges move, so its depth changes by that edge's shift.", "The level (+1/0) is shallow: no deeper state of its electron was found by a search that began in PBEsol, and a hydrogen-like model with a calculated band mass of 0.1 free-electron masses binds it by roughly 0.012 eV.", "At a charge of +1, it has 4 Se at 2.30 Å, where Ga had 4 Se at 2.41 Å.", "At a charge of −1 the extra electrons spread widely from each of the search's usual starting structures that settled in PBEsol, whose conduction band lies too low. So three distorted starting structures were relaxed again at a k-point where that band lies 0.52 eV higher. The lowest structure that kept those electrons localised was relaxed in r²SCAN+rVV10 at the usual k-point, and kept them there too.", "With the Fermi level at the valence-band top, the formation energy is 3.23 eV at a charge of −1. By these runs that charge is never stable, and in a larger cell the defect may not keep it.", "With the Fermi level less than 0.18 eV above the valence-band top its energy is below zero, so it would form until it had pushed the Fermi level back."], "on_the_method": {"known_error": "Twenty donors' levels were 0.15 eV from measured ones on average, but the seven deeper than 0.1 eV were 0.4 off and the worst 1.4; formation energies were 0.5 eV off for Schottky and Frenkel pairs, nearly all in halides, and a like calculation of neutral oxygen vacancies was 0.8 eV off."}}, "run_times": {"this_property": ["Our DFT code, r²SCAN single point, 2 runs (8 atoms): 7 s (4×4×4 k-mesh) and 19 s (200 k-points) on 4 vCPUs (AMD EPYC).", "Our DFT code, r²SCAN single point with band energies, 2 runs (8 atoms, 5×5×5 k-mesh): 12 s (bands at 3 k-points) and 23 s (bands at 97 k-points) on 4 vCPUs (AMD EPYC).", "Our DFT code, HSE06 single point (8 atoms, 75 k-points): 30 s on 16 vCPUs (AMD EPYC).", "Our DFT code, r²SCAN single point with band energies (8 atoms, 5×5×5 k-mesh, bands at 4 k-points): 10 s on 4 vCPUs (AMD EPYC).", "Our DFT code, r²SCAN DFPT Γ-point phonons, permittivity and Born charges with their ground state (8 atoms, 200 k-points, further k-points of its own for the field's response): 5.1 min on 4 vCPUs (Intel Xeon 6975P-C).", "pydefect, finite-size charge corrections, 10 runs: 1 to 4 s each on 4 vCPUs, summing to 25 s.", "Its runs, timed or not, include those on the perfect crystal, and any on an element, but not those behind its hull of competing phases."]}}